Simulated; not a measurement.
{"formula": "KTiTaO5", "space_group": "Pnma", "property": "orbital make-up of the electronic states", "method": {"name": "r²SCAN, with Löwdin's projections of the states", "program": "our DFT code", "known_error": "In our tests on 61 crystals, our DFT code and VASP agreed within 0.05 eV on a centre and 1 point on a share nine times in ten, but another choice of orbitals often changes a share by 10 to 60% of itself, and typically moves a centre by 0.1 eV, or by 0.3 for an early metal's d and 0.7 for a metal's p."}, "notes": ["Our DFT code projects the states on free atoms' orbitals, made orthogonal by Löwdin's method, and our own script averages over energy, so counts and shares are approximate.", "A shell's centre is the mean energy of the middle 80% of its filled states, over all its element's atoms, and its marks are the means around their 10% and 90% points. Its count includes its share of the bonds, so a formally empty shell has one too.", "What a shell has below the lowest energy that is counted, as in the 2s bands of N, O and F, is left out, so its count can be short.", "Energies are from the valence-band top, and states are counted down to −12 eV, or −17 for K 3p. A shell may have gaps between its marks, so its centre is a mean and needn't be a level. Weight in a distant band can pull a mark far out, and the centre too.", "The shares of the highest filled and the lowest empty state are means over any states that are degenerate with them. Those within 0.3 eV can differ, since a flatter band nearby can outweigh that state.", "The rest of the states lies in shells that aren't named, such as most elements' outer s, or in no orbital, as between the atoms. Most metals' empty p shells aren't projected on, so their neighbours' counts and shares take in part of that weight.", "These states are calculated without spin–orbit coupling, which would split Ta 5d.", "The remaining notes are on the crystal's structure and ground state.", "In a wide-gap oxide of Ti, V, Nb, Ta, Mo or W, the gap in r²SCAN is typically 0 to 15% below the measured edge of absorption, by our tests."], "values": {"filled_shells": {"K 3p": {"electrons_per_atom": 6.0, "centre_eV": -11.22, "lower_mark_eV": -11.3, "upper_mark_eV": -11.1}, "Ti 3d": {"electrons_per_atom": 2.0, "centre_eV": -2.73, "lower_mark_eV": -4.2, "upper_mark_eV": -0.9}, "Ta 5d": {"electrons_per_atom": 2.4, "centre_eV": -3.14, "lower_mark_eV": -4.6, "upper_mark_eV": -1.4}, "O 2p": {"electrons_per_atom": 4.9, "centre_eV": -1.91, "lower_mark_eV": -4.1, "upper_mark_eV": -0.3}}, "shares_within_0.3_eV_of_the_valence_band_top_percent": {"O 2p": 96, "Ti 3d": 2, "the rest": 2}, "shares_within_0.3_eV_of_the_conduction_band_bottom_percent": {"Ti 3d": 70, "Ta 5d": 25, "O 2p": 5, "the rest": 1}, "shares_of_the_highest_filled_state_percent": {"O 2p": 97, "Ti 3d": 1, "the rest": 1}, "shares_of_the_lowest_empty_state_percent": {"Ti 3d": 74, "Ta 5d": 24, "O 2p": 2}}, "structure": {"cell": {"a": 6.423, "b": 3.787, "c": 18.514}, "sites": [["K", "4c", 0.2148, 0.25, 0.1956], ["Ti", "4c", 0.181, 0.25, 0.5344], ["Ta", "4c", 0.2276, 0.25, 0.8906], ["O", "4c", 0.0352, 0.25, 0.6201], ["O", "4c", 0.157, 0.25, 0.7969], ["O", "4c", 0.262, 0.25, 0.4201], ["O", "4c", 0.3541, 0.25, 0.009], ["O", "4c", 0.4352, 0.25, 0.5722]], "relaxed_in": "r²SCAN", "starting_structure": "a calculated one from the Materials Project"}, "ground_state": {"method": "r²SCAN", "program": "our DFT code", "energy_above_hull_meV_per_atom": 20, "magnetic_order": "none"}, "notes_on_the_results": {"notes": ["The highest energy at which K 3p holds most of the states is −11.03 eV, and the next band begins 5.95 eV above that."]}, "run_times": {"this_property": ["Our DFT code, r²SCAN single point with density of states (32 atoms, 84 k-points, 405-point k-mesh for the density of states): 1.8 min on 16 vCPUs (Intel Xeon)."]}}